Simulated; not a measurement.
{"formula": "BaFe4B4", "space_group": "P4_2/n", "property": "orbital make-up of the electronic states", "method": {"name": "r²SCAN, with Löwdin's projections of the states", "program": "our DFT code", "known_error": "In our tests on 61 crystals, our DFT code and VASP agreed within 0.05 eV on a centre and 1 point on a share nine times in ten, but another choice of orbitals often changes a share by 10 to 60% of itself, and typically moves a centre by 0.1 eV, or by 0.3 for an early metal's d and 0.7 for a metal's p."}, "notes": ["Our DFT code projects the states on free atoms' orbitals, made orthogonal by Löwdin's method, and our own script averages over energy, so counts and shares are approximate.", "A shell's centre is the mean energy of the middle 80% of its filled states, over all its element's atoms, and its marks are the means around their 10% and 90% points. Its count includes its share of the bonds, so a formally empty shell has one too.", "Energies are from the Fermi level, and states are counted down to −12 eV, or −17 for Ba 5p and B 2p. A shell may have gaps between its marks, so its centre is a mean and needn't be a level. Weight in a distant band can pull a mark far out, and the centre too.", "Densities of states are of both spins, and are converged to about 5%, except beside narrow peaks and in dips. Those at the Fermi level are averaged over about 0.1 eV, so beside a steep edge they take in its tail.", "The rest of the states lies in shells that aren't named, such as most elements' outer s, or in no orbital, as between the atoms. Most metals' empty p shells aren't projected on, so their neighbours' counts and shares take in part of that weight.", "The empty d shell of Ba is projected on for the shares, and not for the counts.", "The d shell of Ba is wide enough to take in part of the neighbours' states, so its weight at the Fermi level can be too high.", "These states are calculated without spin–orbit coupling, which would split Ba 5p.", "The remaining notes are on the crystal's structure and ground state.", "r²SCAN puts the magnetic metals Cr, Fe and Co too low in energy beside many of their compounds, so one that has been made can seem unstable, most of all where that element is among its competing phases.", "r²SCAN can give a metal moments that are too large, or that the real one lacks, and can choose the wrong order."], "values": {"filled_shells": {"Ba 5p": {"electrons_per_atom": 5.9, "centre_eV": -12.52, "lower_mark_eV": -13.3, "upper_mark_eV": -7.8}, "Fe 3d": {"electrons_per_atom": 6.7, "centre_eV": -2.6, "lower_mark_eV": -4.8, "upper_mark_eV": -0.6}, "B 2p": {"electrons_per_atom": 2.8, "centre_eV": -3.6, "lower_mark_eV": -8.0, "upper_mark_eV": -1.1}}, "states_at_the_fermi_level_per_eV_per_atom": 0.24, "mean_states_per_eV_per_atom_in_ranges_from_the_fermi_level": {"−1.5 to 0 eV": 0.7, "−0.3 to 0 eV": 0.48, "0 to 0.3 eV": 0.21, "0 to 1.5 eV": 0.53}, "shares_at_the_fermi_level_percent": {"Fe 3d": 75, "B 2p": 14, "Ba 5d": 5, "the rest": 5}, "states_at_the_fermi_level_per_eV_per_atom_of_its_element": {"Ba 5d": 0.11, "Fe 3d": 0.41, "B 2p": 0.077}}, "structure": {"origin_choice": 2, "cell": {"a": 7.389, "c": 3.86}, "sites": [["Ba", "2a", 0.25, 0.25, 0.25], ["Fe", "8g", 0.121, 0.6342, 0.1326], ["B", "8g", 0.0544, 0.9193, 0.1349]], "relaxed_in": "r²SCAN", "starting_structure": "a guess, made by putting other elements into a known structure and scaling its cell"}, "ground_state": {"method": "r²SCAN", "program": "our DFT code", "energy_above_hull_meV_per_atom": 259, "magnetic_order": "antiferromagnetic"}, "notes_on_the_results": {"notes": ["Within 1.5 eV of the Fermi level the density of states, per eV and atom and averaged over about 0.1 eV, is highest (0.85) at −1.35 eV. Within 1.5 eV of the Fermi level it is lowest (0.21) at +0.10 eV."]}, "run_times": {"this_property": ["Our DFT code, r²SCAN single point with density of states, 2 runs (36 atoms, 6×6×6 k-mesh, 11×11×11 k-mesh for the density of states, spin-polarised): 8.2 to 9.4 min each on 16 vCPUs (AMD EPYC).", "Of these, the runs added for the analysis of the shells (methods run: r²SCAN) used 2.5 vCPU-hours.", "Of these, the runs added for the analysis of the Fermi level (methods run: r²SCAN) used 2.2 vCPU-hours.", "A calculation may also rest on runs that weren't added for it."]}}